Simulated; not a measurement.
{"formula": "Pd3CuS", "space_group": "P2_1", "property": "Bader charges", "method": {"name": "r²SCAN, with Bader's analysis of the density", "program": "our DFT code", "known_error": "In our tests on over 100 crystals, our DFT code's and VASP's mean charges of an element differed by 0.01 e in the median, and by about 0.3 e at most, in perchlorates, where our DFT code's match a calculation with all the electrons."}, "notes": ["Sites are numbered by element in the order of the structure's list, and are given only where an element's atoms differ by 0.05 e or more.", "A Bader charge is not an oxidation state: in a salt it's usually smaller, and in an alloy it also counts how the atoms share the space.", "Our own script averages the atoms' charges, and gives any maximum of the density on a bond between two like atoms of a non-metal or metalloid to those atoms.", "Electrons between the atoms, as in an electride, count as an atom's unless the density has a maximum there."], "values": {"mean_charges_e": {"Pd": 0.02, "Cu": 0.33, "S": -0.38}, "charges_of_unlike_sites_e": {"Pd1": -0.07, "Pd2": 0.08, "Pd3": 0.04}, "mean_basin_volumes_Å3": {"Pd": 16.1, "Cu": 11.4, "S": 14.9}}, "structure": {"cell": {"a": 5.378, "b": 4.371, "c": 6.357, "beta": 91}, "sites": [["Pd", "2a", 0.171, 0, 0.2208], ["Pd", "2a", 0.2119, 0.4944, 0.5107], ["Pd", "2a", 0.3134, 0.5073, 0.9789], ["Cu", "2a", 0.1122, 0.9896, 0.8016], ["S", "2a", 0.482, 0.1926, 0.7121]], "relaxed_in": "r²SCAN", "starting_structure": "a calculated one from the Alexandria database"}, "ground_state": {"method": "r²SCAN", "program": "our DFT code", "energy_above_hull_meV_per_atom": 102, "magnetic_order": "none"}, "run_times": {"this_property": ["Our DFT code, r²SCAN single point with Bader charges (10 atoms, 576 k-points): 33 s on 16 vCPUs (AMD EPYC)."]}}